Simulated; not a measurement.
{"formula": "Ba3LuB9O18", "space_group": "P6_3/m", "property": "Bader charges", "method": {"name": "r²SCAN, with Bader's analysis of the density", "program": "our DFT code", "known_error": "In our tests on over 100 crystals, our DFT code's and VASP's mean charges of an element differed by 0.01 e in the median, and by about 0.3 e at most, in perchlorates, where our DFT code's match a calculation with all the electrons."}, "notes": ["Sites are numbered by element in the order of the structure's list, and are given only where an element's atoms differ by 0.05 e or more.", "A Bader charge is not an oxidation state: in a salt it's usually smaller, and in an alloy it also counts how the atoms share the space.", "Our own script averages the atoms' charges, and gives any maximum of the density on a bond between two like atoms of a non-metal or metalloid to those atoms.", "The remaining notes are on the crystal's structure and ground state.", "The gap in r²SCAN is typically 20 to 30% too narrow, by our tests."], "values": {"mean_charges_e": {"Ba": 1.7, "Lu": 2.3, "B": 2.41, "O": -1.62}, "charges_of_unlike_sites_e": {"O1": -1.58, "O2": -1.65, "O3": -1.58, "O4": -1.65}, "mean_basin_volumes_Å3": {"Ba": 24.7, "Lu": 11.9, "B": 1.5, "O": 15.3}}, "structure": {"cell": {"a": 7.202, "c": 16.701}, "sites": [["Ba", "2a", 0, 0, 0.25], ["Ba", "4f", "1/3", "2/3", 0.1291], ["Lu", "2b", 0, 0, 0], ["B", "6h", 0.495, 0.1161, 0.25], ["B", "12i", 0.1661, 0.4481, 0.5812], ["O", "6h", 0.0823, 0.415, 0.25], ["O", "6h", 0.4576, 0.2901, 0.25], ["O", "12i", 0.0066, 0.2471, 0.5813], ["O", "12i", 0.1223, 0.6174, 0.5805]], "relaxed_in": "r²SCAN", "starting_structure": "a calculated one from the Materials Project"}, "ground_state": {"method": "r²SCAN", "program": "our DFT code", "energy_above_hull_meV_per_atom": 3, "magnetic_order": "none"}, "run_times": {"this_property": ["Our DFT code, r²SCAN single point with Bader charges (62 atoms, 75 k-points): 24 s on 16 vCPUs (AMD EPYC)."]}}